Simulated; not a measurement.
{"formula": "MgFe2O4", "space_group": "Imma", "property": "the gap and the moments in a hybrid functional", "method": {"name": "a hybrid functional, starting from the crystal as relaxed in r²SCAN+U (U = 2.5 eV on Fe)", "program": "dft", "settings": {"hybrid": "PBE0"}, "run_in": "PBE0", "as_run": ["The DFT code calculated the crystal as relaxed in r²SCAN+U, with no atom moved and in its magnetic order, in PBE0, which has 25% exact exchange at every range, with the rest of exchange and correlation from PBE."], "in_general": "Bands and any moments are made self-consistent in the hybrid from the ground state's magnetic order, with atoms held and without spin–orbit coupling. The less a crystal screens, the more exact exchange it needs. In our tests against 125 nonmagnetic solids' measured gaps, HSE06 was mostly nearer where PBE0 gave under 5 eV, which averaged 0.5 too wide. PBE0 was nearer above. Beyond 6.5 eV both fell short. The DFT code gives the levels and the moments, and our own scripts find the band edges among them.", "caveats": ["The real crystal is a cubic spinel that is mostly inverse, with Mg and Fe mixed on the octahedral sites. This is an ordered model of the wholly inverse one, in Imma, whose a and b axes lie at 45° to the cube's."]}, "notes": ["The DFT code calculated the crystal as relaxed in r²SCAN+U, with no atom moved and in its magnetic order, in PBE0, which has 25% exact exchange at every range, with the rest of exchange and correlation from PBE."], "structure": {"cell": {"a": 5.928, "b": 5.93, "c": 8.367}, "sites": [["Mg", "4a", 0, 0, 0], ["Fe", "4c", 0.25, 0.25, 0.25], ["Fe", "4e", 0, 0.25, 0.6194], ["O", "8h", 0, 0.0133, 0.2483], ["O", "8i", 0.2406, 0.25, 0.0117]], "relaxed_in": "r²SCAN+U (U = 2.5 eV on Fe)", "starting_structure": "a guess, made by putting its elements into the structure of NiFe2O4 from the Materials Project"}, "values": {"band_gap_by_PBE0_in_eV": 3.49}, "notes_on_the_results": {"notes": ["Band gap (PBE0): 3.49 eV, from the top of the valence bands at Γ in the spin of the positive moments to the bottom of the conduction bands at Γ in the other. The least direct gap within one spin is 3.91 eV, at Γ. r²SCAN+U's own gap is 1.83 eV, and its least direct gap within one spin is 2.28 eV.", "Moments in PBE0: Fe1 3.99 (3.94 before), Fe2 3.82 (3.78 before) μB, with a net moment of 0.00 μB per formula unit."]}, "run_times": {"this_calculation": ["PBE0 single point with band energies (14 atoms, 48 k-points, bands at 1 k-point, spin-polarised): 33 s on 16 vCPUs (Intel Xeon)."]}}